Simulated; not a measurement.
{"formula": "Y2ScNiCu2Al3", "space_group": "Amm2", "property": "electric field gradients and quadrupole couplings", "method": {"name": "r²SCAN", "program": "our DFT code", "known_error": "In our tests on 74 crystals, 83 quadrupole couplings of various elements lay typically 10% from the measured ones, and within 25% four times in five, though small ones can be far off."}, "notes": ["The gradients are for atoms at rest. Vzz is the tensor's principal value of largest size. A coupling is the size of eQVzz/h, for the isotope's tabulated quadrupole moment Q (Stone, IAEA, INDC(NDS)-0833, 2021). A site's number counts its element's sites in the structure's order.", "The gradient at Ni is less sure than the known error says. In our repeats of gradients over 0.3 × 10²¹ V/m² that passed our other checks, our DFT code's and VASP's sizes differed by over a quarter at 17 of 48 sites of Ni and 12 of 44 of Ir, against 4% of all others."], "caution": "Some of these results are doubtful; see the notes after them.", "values": {"sites": {"Y": {"Vzz_1e21_V_per_m2": 1.66, "asymmetry": 0.4}, "Sc": {"Vzz_1e21_V_per_m2": -0.8, "asymmetry": 0.64, "isotope": "45Sc", "quadrupole_coupling_size_MHz": 4.27, "highest_NQR_line_MHz": 0.875}, "Ni": {"Vzz_1e21_V_per_m2": 1.38, "asymmetry": 0.18, "isotope": "61Ni", "quadrupole_coupling_size_MHz": 5.4, "highest_NQR_line_MHz": 2.72}, "Cu": {"Vzz_1e21_V_per_m2": 4.46, "asymmetry": 0.27, "Vzz_axis": "along a", "isotope": "63Cu", "quadrupole_coupling_size_MHz": 23.7, "highest_NQR_line_MHz": 12.0}, "Al1": {"Vzz_1e21_V_per_m2": -0.61, "asymmetry": 0.03, "isotope": "27Al", "quadrupole_coupling_size_MHz": 2.17, "highest_NQR_line_MHz": 0.652}, "Al2": {"Vzz_1e21_V_per_m2": 0.45, "asymmetry": 0.76, "isotope": "27Al", "quadrupole_coupling_size_MHz": 1.6, "highest_NQR_line_MHz": 0.439}}}, "structure": {"cell": {"a": 3.808, "b": 12.179, "c": 6.968}, "sites": [["Y", "4d", 0, 0.2066, 0], ["Sc", "2a", 0, 0, 0.3848], ["Ni", "2a", 0, 0, 0.7842], ["Cu", "4e", 0.5, 0.158, 0.2961], ["Al", "2b", 0.5, 0, 0.031], ["Al", "4e", 0.5, 0.1139, 0.6703]], "relaxed_in": "r²SCAN", "starting_structure": "a calculated one from the Open Quantum Materials Database"}, "ground_state": {"method": "r²SCAN", "program": "our DFT code", "energy_above_hull_meV_per_atom": 16, "magnetic_order": "none"}, "notes_on_the_results": {"notes": ["By Löwdin's projections, Cu's d orbitals hold 9.67 electrons, and dxy + dx²−y² − (dxz + dyz)/2 − dz² is +0.01, with z along the axis of Vzz. These counts move charge from anions to cations, so they compare only between sites with like neighbours, and to about 0.03 electron. A positive imbalance makes Vzz more positive, but uneven p orbitals, which aren't counted, often outweigh it.", "At Y, Sc, Ni, Al1 and Al2, a coarser mesh of k-points may change the gradient by up to a quarter, or by 0.04 × 10²¹ V/m² where it is small."]}, "run_times": {"this_property": ["Our DFT code, r²SCAN single point with electric field gradients, 2 runs (9 atoms): 23 s (1,248 k-points) and 42 s (2,592 k-points) on 16 vCPUs (AMD EPYC).", "Our DFT code, r²SCAN single point (9 atoms, 540 k-points): 47 s on 4 vCPUs (AMD EPYC).", "Together these used 20 vCPU-minutes."]}}